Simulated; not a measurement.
{"formula": "Ni3PdGe4", "space_group": "Pm", "property": "Bader charges", "method": {"name": "r²SCAN, with Bader's analysis of the density", "program": "our DFT code", "known_error": "In our tests on over 100 crystals, our DFT code's and VASP's mean charges of an element differed by 0.01 e in the median, and by about 0.3 e at most, in perchlorates, where our DFT code's match a calculation with all the electrons."}, "notes": ["Sites are numbered by element in the order of the structure's list, and are given only where an element's atoms differ by 0.05 e or more.", "A Bader charge is not an oxidation state: in a salt it's usually smaller, and in an alloy it also counts how the atoms share the space.", "Our own script averages the atoms' charges, and gives any maximum of the density on a bond between two like atoms of a non-metal or metalloid to those atoms.", "Electrons between the atoms, as in an electride, count as an atom's unless the density has a maximum there."], "structure": {"cell": {"a": 5.446, "b": 3.47, "c": 5.939, "beta": 90.22}, "sites": [["Ni", "1a", 0, 0, 0], ["Ni", "1a", 0.4914, 0, 0.891], ["Ni", "1b", 0.5034, 0.5, 0.5093], ["Pd", "1b", 0.0045, 0.5, 0.387], ["Ge", "1a", 0.3277, 0, 0.2737], ["Ge", "1a", 0.7987, 0, 0.6264], ["Ge", "1b", 0.1964, 0.5, 0.7894], ["Ge", "1b", 0.6869, 0.5, 0.0997]], "relaxed_in": "r²SCAN", "starting_structure": "a calculated one from the Open Quantum Materials Database"}, "values": {"mean_charges_e": {"Ni": -0.13, "Pd": -0.43, "Ge": 0.21}, "charges_of_unlike_sites_e": {"Ni1": -0.12, "Ni2": -0.18, "Ni3": -0.1}, "mean_basin_volumes_Å3": {"Ni": 12.1, "Pd": 16.5, "Ge": 14.9}}, "ground_state": {"method": "r²SCAN", "program": "our DFT code", "energy_above_hull_meV_per_atom": 19, "magnetic_order": "none"}, "run_times": {"this_property": ["Our DFT code, r²SCAN single point with Bader charges (8 atoms, 770 k-points): 32 s on 16 vCPUs (AMD EPYC)."]}}